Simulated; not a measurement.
{"formula": "BiBrCl2", "space_group": "Cm", "property": "refractive index and optical absorption", "method": {"name": "r²SCAN with spin–orbit coupling, by independent particles, with the shift that would give HSE06's gap without the coupling, and without excitons, local fields or phonons", "program": "dft", "known_error": "In our tests it missed 15 measured gaps of compounds of Tl, Pb or Bi by 0.4 eV on average, mostly too low, and eight refractive indices were 4% too high."}, "notes": ["Each transition is smeared by 0.1 eV, which limits how well an onset is placed.", "Local fields would lower the index and the absorption most for light polarised perpendicular to its layers. In our tests on four layered semiconductors, that index less the one within the layers was 0.2 to 0.6 too high, so a large birefringence may be half the real one, and a small one many times too small or of the wrong sign.", "The remaining notes are on the crystal's structure and ground state.", "Without spin–orbit coupling, the gap in r²SCAN+rVV10 of a compound of Pb, Bi or Po can be far wider than the real one, as it is in PbTe and Bi₂Te₃.", "With spin–orbit coupling a gap in r²SCAN+rVV10 is usually too narrow, so it needn't be nearer the real one than the gap without."], "values": {"refractive_index_at_long_wavelengths": 2.2, "electronic_permittivity": 4.83, "refractive_index_at_589_nm": 2.36, "refractive_index_at_589_nm_by_polarisation": {"at 38° from c": 2.29, "along b": 2.36, "at 17° from a": 2.43}, "birefringence_at_long_wavelengths": 0.102, "birefringence_at_589_nm": 0.139, "abbe_number": 8.5, "onset_of_direct_absorption_at_1_per_μm_eV": 2.98, "onset_above_band_gap_eV": 0.1, "onset_of_direct_absorption_at_10_per_μm_eV": 3.25, "direct_absorption_at_589_nm_per_μm": 0, "efficiency_of_an_ideal_solar_cell_0.5_μm_thick_by_direct_absorption_percent": 4.6}, "structure": {"cell": {"a": 7.051, "b": 12.045, "c": 6.575, "beta": 110.81}, "sites": [["Bi", "4b", 0, 0.1662, 0], ["Br", "4b", 0.2414, 0.1674, 0.7308], ["Cl", "2a", 0.2314, 0, 0.2519], ["Cl", "2a", 0.7719, 0, 0.7472], ["Cl", "4b", 0.2542, 0.3264, 0.243]], "relaxed_in": "r²SCAN+rVV10", "starting_structure": "a guess, made by putting other elements into another crystal's structure, and relaxing or resizing it with learned potentials"}, "ground_state": {"method": "r²SCAN+rVV10", "program": "dft", "energy_above_hull_meV_per_atom": 23, "magnetic_order": "none"}, "notes_on_the_results": {"notes": ["Every transition is moved up by 0.47 eV, which without the coupling would make the least direct gap 3.89 eV, as in HSE06. The coupling narrows r²SCAN's least direct gap by 0.92 eV, to 2.51 eV, which the shift makes 2.98 eV. It narrows r²SCAN's band gap by 0.93 eV, and the same change turns the 3.81 eV in HSE06 into 2.88 eV.", "All polarisations reach 1 per μm together, at 2.98 eV.", "Up to 10 eV, the mean ε₂, smoothed by 0.1 eV, has peaks of 4.3 at 3.5 eV, 4.8 at 4.1 eV and 6.0 at 6.4 eV.", "Sunlight (AM1.5G) offers 2.6 mA/cm² above the band gap of 2.88 eV, of which a film 500 nm thick on a mirror, with no reflection at its front, absorbs 1.9 by direct transitions. With only the radiative loss of a perfect absorber with that gap, a film's efficiency would be 4.6%.", "Without the coupling, by the same functional and shift, absorption would reach 1 per μm at 3.92 eV, which is 0.11 eV above its band gap of 3.81 eV; the spread between polarisations would be 0.27 eV; the index at 589 nm would be 2.22; the Abbe number would be 15.4; a film's efficiency would be 0.1%.", "The remaining notes are on the crystal's structure and ground state.", "An estimate puts this formula's other structure higher. It rests on a stored DFT result in the DFT code's r²SCAN+D4, shifted by a fit to the scale of the DFT code's r²SCAN+rVV10. Only the shift depends on a structure that a learned potential relaxed."]}, "run_times": {"this_property": ["r²SCAN single point, 2 runs (8 atoms): 10 s (36 k-points) and 21 s (135 k-points) on 4 vCPUs (Intel Xeon).", "r²SCAN single point with band energies, 3 runs (8 atoms, 36 k-points): from 12 s (bands at 10 k-points) to 30 s (bands at 35 k-points) on 4 vCPUs (Intel Xeon), summing to 72 s.", "HSE06 single point with band energies (8 atoms, 3×3×3 k-mesh, bands at 7 k-points): 11 s on 16 vCPUs (AMD EPYC).", "r²SCAN+SOC single point with band energies (8 atoms, 36 k-points, with a search for the band edges over many further k-points): 22 s on 16 vCPUs (Intel Xeon).", "r²SCAN+SOC single point with independent-particle optics (8 atoms, 4×4×4 k-mesh, 12×12×12 k-mesh for the optics, 164 bands): 7.3 min on 16 vCPUs (Intel Xeon).", "r²SCAN single point with independent-particle optics (8 atoms, 4×4×4 k-mesh, 12×12×12 k-mesh for the optics, 82 bands): 94 s on 16 vCPUs (Intel Xeon).", "r²SCAN single point with independent-particle optics (8 atoms, 80 k-points, 82 bands, k·p interpolation between the k-points): 69 s on 4 vCPUs (Intel Xeon).", "Together these used 2.7 vCPU-hours."]}}